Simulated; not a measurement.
{"defect": "a dangling bond on Si, backed by two N and one O", "passivant": "Sb in place of the Si", "place": "1.9 Å into the amorphous Si₄O₅N₂ from interface 1, Si(001) under Si₄O₅N₂", "stack": "Si₄O₅N₂ on Si(001)", "series": ["one dangling bond's passivants (at H150, a dangling bond on Si, backed by two N and one O) in a stack of Si₄O₅N₂ on Si(001), by the passivant", "Sb in place of the Si on the dangling bonds in a stack of Si₄O₅N₂ on Si(001)"], "model": "The clean cell has 236 atoms and is 11.5 × 11.5 Å in the plane. It repeats 18 Å of Si and 11 Å of amorphous Si₄O₅N₂, with no vacuum. In the plane the Si has r²SCAN's lattice constant (a = 5.444 Å). The film is one small, fully bonded network of about 2.4 g/cm³, which stands in for the glass. The channel's atoms with one, two and three bonds to O or N number 4, 4 and 1 at interface 1, and 4, 5 and 3 at interface 2. The cell is one of 48 networks that were annealed by switching bonds under a model of springs, with six H atoms on chosen sorts of site. The learned potential PET-MAD relaxed the lowest, and r²SCAN chose among eight for a low energy, a clean gap, a small field in the channel and a usual density. The cell was aged until 47 anneals and pushes with PET-MAD proposed nothing that r²SCAN put 0.01 eV lower. r²SCAN then relaxed its atoms and its period. A real interface has many local structures, and this is only one.", "method": "Plane-wave PAW DFT in our DFT code, with waves that fade out about a cutoff of 510 eV and end at 561, the one k-point (¼, ¼, ¼) and 0.01 eV of Gaussian smearing. The meta-GGA r²SCAN and the screened hybrid HSE06 each relaxed all the atoms, at a fixed lattice. The learned potential PET-MAD, which knows no charge, relaxed 12 starts of the bare defect and 14 with the passivant, and proposed their forms. Rough neutral single points, and then the relaxed states' orbitals, suggested which charges could be stable with the Fermi level between about -1.6 and 2.7 eV on HSE06's scale below. No charge past ±4 was tried, nor past ±2 in a cell that differs from the clean one only by an O atom or an added H. r²SCAN relaxed the likeliest forms, and any that were built by rule, with the charge +1, 0 or −1 when bare and +2, 0 or −2 with the passivant. HSE06 relaxed the lowest of them, and further starts. Each charge's lowest state was then solved again with a free spin and a search for lower electronic states. A charge counts only if it stays at the defect, and its periodic images are removed by this study's own solution of Komsa and Pasquarello's model for layered dielectrics. The single points are only of the charges that HSE06 holds. So small a cell can't show a shallow level. A layer's band edges are calculated apart, in the same functional on a k-mesh, and lined up by the potential at its inner atoms. They are the bulk material's, and lack a thin layer's confinement, though a monolayer's are those of the lone sheet. A crystal's have r²SCAN's shift from spin–orbit coupling, which nothing else has, and a glass's lie in the tails of its bands. No energy has vibrations or temperature.", "known_errors": "Against 10 measured activation energies of H₂'s reaction with dangling bonds and of the H's loss, with zero-point terms, HSE06 was 0.35 eV off on average (16% of their size). That missed our marks, but beat predicting no change between like cases. The others' mean misses were: HISS 0.36 eV (17%), r²SCAN 0.39 eV (18%). At the Si and Ge of a channel, its barriers counted from H₂ in the gas were on average 0.33 eV too low (21%), and its energies to free an H atom 0.48 eV too high (18%). Some of the measured barriers count from H₂ dissolved in the oxide, which could move that first error by 0.1 eV (6%) either way. Those are all in Si, SiGe, SiC or SiO₂, and no other material's, passivant's or step's energy was checked. r²SCAN's anharmonic X–H stretches were on average 2.6% from 12 measured ones, some of them on free surfaces. That failed our check, as it did no better between like cases than predicting no change. Against 10 measured levels of dangling bonds at Si and SiC under SiO₂, HSE06 was 0.58 eV off on average (28% of the gap). That failed our check, as it did no better between like cases than predicting no change. On Si its +1/0 levels were on average 0.31 eV too low (28%), and its 0/−1 levels 0.13 eV too high (12%). On SiC those of a C adatom over a second-layer C, which may not be the measured centre, were 2.01 eV too high (62%). Against 46 measured levels of main-group defects in bulk crystals, placed in the middle of such stacks' channels, HSE06 gave a value for 43, and was 0.13 eV off on average (7% of the gap). That missed our marks, but beat predicting no change between like cases. Against 24 measured levels of transition metals placed likewise, HSE06 was 0.18 eV off on average (13% of the gap). That passed our check. Against 9 measured levels in insulators, which are less surely assigned, HSE06 gave a value for 7, and was 0.54 eV off on average (8% of the insulator's calculated gap), mostly too low. That missed our marks, but beat predicting no change between like cases. Against 36 measured valence offsets at insulators, HSE06 was 0.73 eV off on average (36% of their size), mostly too low. That missed our marks, but beat predicting no change between like cases. HSE06's isotropic hyperfine couplings were a median of 22% from 9 measured ones. That missed our marks, but beat predicting no change between like cases. A 4×4 k-mesh moved r²SCAN's formation energies of seven defects by up to 0.03 eV (about 1%) in a stack on Si that is 12 Å wide, and a Si vacancy's by 0.18 eV (about 5%) in one of 11 Å. The search for forms had one round unless the method says two, and it can miss a lower one, above all in a glass. After one round, a harder search put some charge over 0.1 eV lower in r²SCAN in 18 of 70 random defects, by 0.55 eV on average (19% of those formation energies) and up to 1.3. After two, a third round did so in 8 of 50 others, by 0.47 eV on average (23% of those formation energies) and up to 1.0. A state with fewer than two unpaired electrons had our DFT code's light search for lower electronic states, and its standard one lowered none of 180 such states. In 139 defects, VASP's r²SCAN levels on the same structures differed by 0.02 eV on average (0.8% of the first layer's HSE06 gap). In 73 cases drawn at random, a wider search from another seed found a passivated form over 0.1 eV lower in r²SCAN for 21, by up to 3.44 eV (74% of its binding energy). In 69 cases, VASP's r²SCAN binding energy on the same structures differed by 0.03 eV on average (0.5%).", "notes": ["Bare: The defect may have further levels in its own layer's wider gap, since a charge whose orbital lies in the bands of Si can't be kept on it here.", "Bare: At a level outside the gap of Si, one of the two charges would in time give its carrier to those bands. It stays at the defect here, since this thin cell's gap is wider or its own atoms hold it.", "With the passivant: Other charges were tried only in r²SCAN, which gave none that HSE06 took up. This cell can't show a shallow level.", "With the passivant: The defect may have further levels in its own layer's wider gap, since a charge whose orbital lies in the bands of Si can't be kept on it here."], "conventions": "Edges, levels and orbitals count from each functional's own valence edge of Si, where that layer comes nearest to the bare defect. A built-in field makes that edge vary with depth, which moves any energy that changes the charge. A binding energy is what it takes to remove the passivant, and a reaction energy is negative where passivation gives energy off. A solid element has its r²SCAN structure, a dense k-mesh, and no spin unless it's Cr, Mn, Fe, Co or Ni. An energy at an edge or at mid-gap has the Fermi level there in Si, and each defect in its lowest held charge. Atoms keep their numbers in the clean stack, added ones follow those, and z runs across the layers. Each near atom is at its periodic image nearest the defect, so a bond may cross the cell's edge. An IAO charge is an atom's charge in our DFT code's intrinsic atomic orbitals.", "band_edges_eV": {"HSE06": {"Si": {"valence": 0.0, "conduction": 1.13}, "amorphous Si₄O₅N₂": {"valence": -2.43, "conduction": 3.57}}, "HISS": {"Si": {"valence": 0.0, "conduction": 1.41}, "amorphous Si₄O₅N₂": {"valence": -2.76, "conduction": 4.1}}, "TASK": {"Si": {"valence": 0.0, "conduction": 1.0}, "amorphous Si₄O₅N₂": {"valence": -2.32, "conduction": 4.3}}, "r²SCAN": {"Si": {"valence": 0.0, "conduction": 0.76}, "amorphous Si₄O₅N₂": {"valence": -2.04, "conduction": 3.0}}, "G₀W₀ from HSE06, in the bulk crystal, on HSE06's scale, with no like correction to the defect's levels": {"known_error": "G₀W₀'s edges aren't shown to be better than the hybrids'. It has no vertex terms or vibrations, its gap of Si is 1.41 eV, or 26% over the 1.12 measured at room temperature, and a start from r²SCAN made seven crystals' gaps 6 to 15% narrower.", "Si": {"valence": -0.55, "conduction": 0.86}}}, "reaction_energy_at_mid-gap_eV": {"exchanging atoms with rhombohedral Sb and Si": {"HSE06": 1.74, "HISS": 1.9, "r²SCAN": 1.48}}, "effect on the gap of Si": {"bare, it has the charge +1 across the gap, as a fixed charge or an ionised donor; with the passivant, it is neutral across the gap": ["HSE06"], "bare, it has a deep level in the gap; with the passivant, it is neutral across the gap": ["HISS", "r²SCAN"]}, "lowest_held_charges_as_the_Fermi_level_rises_through_that_gap": {"bare": {"HSE06": ["+1"], "HISS": ["+1", "0"], "TASK": ["+1", "0"], "r²SCAN": ["+1", "0"]}, "passivated": {"HSE06": ["0"], "HISS": ["0"], "r²SCAN": ["0"]}}, "charge_transition_levels_eV": {"bare": {"+1/0": {"HSE06": 1.13, "HISS": 1.29, "TASK": 0.68, "r²SCAN": 0.69}, "0/−1": {"HSE06": 1.59, "HISS": 1.98, "TASK": 1.59, "r²SCAN": 1.36}}, "passivated": "No deep level was found."}, "agreement_of_the_functionals": {"all_give_the_reaction_with_the_elements_one_sign": true, "all_give_one_effect_on_the_gap": false}, "bare_at_mid-gap_in_HSE06": [{"charge": "+1", "net_spin_moment_mu_B": 0, "atoms": [{"atom": "Si149", "bonds_angstrom": {"O197": 1.597, "N126": 1.69, "N128": 1.751, "N131": 1.891}, "bond_angles_degrees": [86.8, 87.5, 114.0, 119.5, 120.1, 120.6], "iao_charge": 1.62, "iao_charge_in_the_clean_stack": 1.38}], "new_bonds_angstrom": {"N131–Si149": 1.89}, "largest_move_of_a_host_atom_angstrom": {"within 5 Å": 0.8, "beyond": 0.16}, "included_correction_for_periodic_images_eV": 0.1}], "passivated_in_HSE06": [{"charge": "0", "net_spin_moment_mu_B": 0, "atoms": [{"atom": "Sb237", "bonds_angstrom": {"O197": 1.937, "N126": 2.073, "N128": 2.108}, "bond_angles_degrees": [91.3, 92.4, 113.6], "iao_charge": 1.38}], "new_bonds_angstrom": {"N126–Sb237": 2.07, "N128–Sb237": 2.11, "O197–Sb237": 1.94}, "largest_move_of_a_host_atom_angstrom": {"within 5 Å": 0.35, "beyond": 0.13}, "included_correction_for_periodic_images_eV": 0.0, "near_atoms_angstrom": {"Sb237": [0.0, 0.0, 0.0], "O197": [-0.72, 0.27, -1.78], "N126": [1.01, 1.81, -0.08], "N128": [1.8, -1.1, 0.02], "O196": [1.35, -0.17, 2.38], "Si175": [0.26, 2.91, 0.96], "Si179": [2.32, -1.26, 1.63], "O215": [-1.35, 2.86, 0.7], "Si178": [2.95, -0.89, -1.18], "Si165": [2.58, 2.04, -0.7], "Si161": [0.5, 0.95, 3.19], "O190": [-1.08, 0.54, 3.23], "O205": [-0.72, -2.88, -1.82], "Si111": [-1.08, -0.07, -3.33], "N131": [2.96, 0.74, -1.71], "O218": [0.56, 2.41, 2.5], "O223": [-3.33, 1.82, -0.55]}}], "charges_tried_and_not_held_with_the_passivant": {"r²SCAN": {"+2": "a hole lay in the stack's own filled states, wholly or in part", "−2": "an electron lay in the stack's own empty states, wholly or in part"}}, "run_times": ["r²SCAN relaxation in our DFT code, 10 runs (235 to 236 atoms): 57 to 203 s each on 16 vCPUs (AMD EPYC, Intel Xeon, Intel Xeon 6975P-C).", "search of the defect's forms with the learned potential PET-MAD, 2 runs (235 atoms): 185 to 239 s each on 16 vCPUs (AMD EPYC, Intel Xeon).", "r²SCAN single point with a search for lower states in our DFT code, 5 runs (235 to 236 atoms): 83 to 173 s each on 16 vCPUs (AMD EPYC, Intel Xeon).", "r²SCAN rough single points on the proposed forms in our DFT code, 3 runs (235 atoms): 84 to 124 s each on 16 vCPUs (AMD EPYC, Intel Xeon).", "HSE06 relaxation in our DFT code, 4 runs (235 to 236 atoms): 187 to 578 s each on 16 vCPUs (AMD EPYC, Intel Xeon).", "HSE06 single point with a search for lower states in our DFT code, 4 runs (235 to 236 atoms): 28 to 40 s each on one H200.", "HSE06 relaxation in our DFT code (235 atoms): 16 s on one H200.", "HISS single point with a search for lower states in our DFT code, 4 runs (235 to 236 atoms): 48 to 57 s each on one H200.", "TASK single point with a search for lower states in our DFT code, 4 runs (235 to 236 atoms): 86 to 137 s each on 16 vCPUs (AMD EPYC).", "HSE06 single point with a search for lower states in our DFT code (235 atoms): 761 s on 32 vCPUs (Intel Xeon).", "HISS single point with a search for lower states in our DFT code (235 atoms): 469 s on 32 vCPUs (AMD EPYC)."]}